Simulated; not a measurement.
{"formula": "Hg2NiTeO6", "space_group": "R-3", "property": "magnetic ground state among collinear orders", "method": {"name": "r²SCAN+U (U = 2.4 eV on Ni)", "program": "dft", "known_error": "On oxides and halides with a U in our tests, it told rightly whether a magnet has a net moment or is an antiferromagnet in 158 of 184, missed measured ordered moments by 0.3 μB on average, and gave an order to 10 of 11 that really have none. Its competing phases and elements may have used any of our builds. Put on one zero, their energies agreed within 0.13 meV per atom in nine of ten, but about one magnetic run in fifty ended in another state."}, "notes": ["The moments are spins alone, and a site's is that within a sphere whose radius is about 0.4 of its atom's shortest bond.", "The values with spin–orbit coupling rest on a further run, with no atom moved and the spins started along c. All the others leave it out.", "In our tests on oxides of divalent Mn or Ni, the gap in r²SCAN with a U was mostly too narrow, by up to 1.8 eV."], "caution": "Some of these results are doubtful; see the notes after them.", "values": {"magnetic_order": "antiferromagnetic", "kind_of_order_is_decided_in_this_method": true, "net_moment_μB_per_formula_unit": 0.0, "site_moments_μB": {"Ni": [1.73, -1.73]}, "with_spin_orbit": {"sizes_of_spin_moments_μB": {"Ni": 1.73}}, "without_it_on_the_same_k_points": {"sizes_of_spin_moments_μB": {"Ni": 1.73}}, "list_of_orders": [{"order": "the ground state's order (spins opposed in 2/3 of the Ni–Ni pairs at 5.49 Å and 2/3 at 5.55 Å)", "energy_meV_per_magnetic_atom": -6.9}, {"order": "spins opposed in none of the Ni–Ni pairs at 5.49 Å and all at 5.55 Å", "energy_meV_per_magnetic_atom": -6.1}, {"order": "spins opposed in 2/3 of the Ni–Ni pairs at 5.49 Å and 1/3 at 5.55 Å", "energy_meV_per_magnetic_atom": -4.0}, {"order": "parallel spins", "energy_meV_per_magnetic_atom": 0}]}, "structure": {"cell": {"a": 5.495, "c": 13.645}, "sites": [["Hg", "6c", 0, 0, 0.25], ["Ni", "3a", 0, 0, 0], ["Te", "3b", 0, 0, 0.5], ["O", "18f", 0.0171, 0.4135, 0.2481]], "relaxed_in": "r²SCAN+U (U = 2.4 eV on Ni)", "starting_structure": "a calculated one from the Alexandria database"}, "ground_state": {"method": "r²SCAN+U", "program": "dft", "energy_above_hull_meV_per_atom": 39}, "notes_on_the_results": {"notes": ["By their coarse meshes of k-points, the list's energies can be several meV off.", "Spins are opposed in 2/3 of the Ni–Ni pairs at 5.49 Å and in 2/3 at 5.55 Å. The spins form alternating (012) layers, 3.9 Å apart.", "This is the lowest state found from five collinear starts. The list's distances and energies, per Ni, are from rougher runs with fewer k-points, on the structure relaxed from parallel spins. With the full k-points, and relaxed only where that promised a gain, this state lies 6.9 meV per Ni below parallel spins. Relaxing this order promised next to no gain, so its structure is the one to which the parallel start relaxed. The list leaves out the state without moments, which lies at +2396."]}}